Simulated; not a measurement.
{"formula": "NaEuCl4", "space_group": "P2/c", "property": "relaxed structure and formation energy", "method": {"name": "r²SCAN+rVV10", "program": "dft"}, "notes": ["A learned potential took the relaxation's first steps, and DFT finished it. No distortion of lower symmetry was looked for, except any that an order of spins or orbitals brings, so the crystal may be unstable against one.", "The hull is built from a list of measured and predicted phases of these elements, in the same method. Most of those were relaxed by a learned potential and then loosely by DFT, which in a few left the potential's cell as it was.", "A label such as Cl1 counts that element's sites, in the structure's order.", "The formation energy is relative to bcc Na, distorted bcc Eu (antiferromagnetic in r²SCAN+rVV10) and Cl₂ molecules.", "r²SCAN puts Eu's filled 4f levels too high, which narrows the gap of a compound of divalent Eu or closes it, and its volume can be 5% too small. It also binds trivalent Eu too weakly, by about 0.6 eV for each Eu atom beyond its usual error, in our test against measurement.", "Beside the open 4f shell of trivalent Ce, Eu or Yb, the gap in r²SCAN+rVV10 usually opens at the 4f levels, and was 4 to 8 times too narrow in our tests on five oxides.", "r²SCAN+rVV10 can choose the wrong magnetic order, or give one to a crystal that really has none."], "caution": "Some of these results are doubtful; see the notes after them.", "values": {"formation_energy_eV_per_atom": -2.252, "energy_above_hull_meV_per_atom": 77, "cohesive_energy_eV_per_atom": 3.72, "band_gap_eV": 0.14, "gap_is_direct": false, "least_direct_gap_eV": 0.22, "density_g_per_cm3": 3.23, "volume_Å3_per_atom": 27.13, "magnetic_order": "ferromagnetic", "kind_of_order_is_decided_in_this_method": false, "net_moment_μB_per_formula_unit": 6.0, "dimensions_of_bonding": 3, "is_polar": false, "nearest_neighbours_Å": {"Eu–Cl": 2.62, "Na–Cl": 2.74}, "neighbours": {"Na": "6 Cl (2 at 2.74, 2 at 2.77 and 2 at 2.80 Å) [NaCl₆ octahedron, angles 83 to 97°]", "Eu": "6 Cl (2 at 2.62, 2 at 2.74 and 2 at 2.77 Å) [EuCl₆ octahedron, angles 79 to 101°]", "Cl1": "1 Eu at 2.62 Å and 2 Na at 2.74 and 2.77 Å", "Cl2": "2 Eu at 2.74 and 2.77 Å and 1 Na at 2.80 Å"}, "lowest_mixture_of_other_formulas": [{"formula": "NaEu2Cl6", "space_group": "P-3", "share_of_atoms": 0.75, "formation_energy_eV_per_atom": -2.606, "structure_is_from": "the Materials Project"}, {"formula": "NaCl", "space_group": "Fm-3m", "share_of_atoms": 0.167, "formation_energy_eV_per_atom": -2.147, "structure_is_from": "the Materials Project"}, {"formula": "Cl2", "space_group": "Cmce", "share_of_atoms": 0.083, "formation_energy_eV_per_atom": -0.207, "structure_is_from": "the Materials Project"}], "energy_above_that_mixture_meV_per_atom": 77}, "structure": {"cell": {"a": 6.414, "b": 7.399, "c": 6.859, "beta": 90.53}, "sites": [["Na", "2e", 0, 0.1554, 0.25], ["Eu", "2f", 0.5, 0.6714, 0.25], ["Cl", "4g", 0.2455, 0.1034, 0.5734], ["Cl", "4g", 0.2627, 0.406, 0.07]], "relaxed_in": "r²SCAN+rVV10", "before_relaxation": {"source": "a guess, made by putting other elements into another crystal's structure, and relaxing or resizing it with learned potentials", "space_group": "P2/c", "cell": {"a": 6.378, "b": 7.704, "c": 6.888, "beta": 91.96}, "sites": [["Na", "2e", 0, 0.1466, 0.25], ["Eu", "2f", 0.5, 0.6619, 0.25], ["Cl", "4g", 0.2413, 0.1127, 0.5841], ["Cl", "4g", 0.2706, 0.3934, 0.0728]]}}, "notes_on_the_results": {"notes": ["The lowest orders that were compared lie within 1 meV per magnetic atom of each other, so in this method the crystal would order only below about 10 K, if at all, unless other pairs of spins couple more strongly.", "Through its 6 Cl, Na shares edges with 2 Na, and corners with 8 Eu. Through its 6 Cl, Eu shares edges with 2 Eu, and corners with 8 Na.", "Another structure of this formula, one from the Materials Project in space group P-1, lies 31 meV per atom below the crystal. That structure has a formation energy of −2.283 eV per atom and 25.1 Å³ per atom, and is listed with 12 atoms in its primitive cell. On its own mesh of k-points, that structure's gap is 0.2 eV in r²SCAN+rVV10 (a full calculation may find another magnetic order, and a gap that differs by about 1 eV).", "Its Eu has a moment of about 6 μB, which marks it as trivalent, or nearly so. The real trivalent ion has no moment in its ground state, since its orbital moment, which is left out here, cancels its spin. r²SCAN+rVV10 also puts its one empty majority-spin 4f level at or just above the Fermi level, which closes any real gap or makes it far too narrow.", "The magnetic order is undecided, since the lowest states are too close to rank with confidence.", "The gap depends on the order: in r²SCAN+rVV10 and on the same k-points, another state, with opposed spins and no net moment, has a gap that is 0.17 eV wider.", "The band gap is indirect, from Γ to the zone-boundary point k = (0.5, 0.5, 0). Both edges of the gap belong to the majority spin. The least direct gap within one spin lies at a point near k = (0, 0.11, 0). Here k is in the reciprocal axes of the conventional cell."], "on_the_method": {"known_error": "On compounds with a large volume per atom in our tests, it missed measured formation enthalpies by 0.06 eV per atom and volumes by 1.7% on average. Its competing phases and elements may have used any of our builds. Put on one zero, their energies agreed within 0.13 meV per atom in nine of ten, but about one magnetic run in fifty ended in another state."}}, "run_times": {"relaxation_and_ground_state": ["The learned potential PET-OMat, first guess at the structure, which DFT may not use (12 atoms): 8 s on 4 vCPUs (AMD EPYC).", "r²SCAN+rVV10 single point (12 atoms, 36 k-points, spin-polarised): 29 s on 4 vCPUs (Intel Xeon).", "r²SCAN+rVV10 single point, 21 runs (spin-polarised): from 8 s (12 atoms, 72 k-points, light settings) to 48 s (24 atoms, 60 k-points) on 16 vCPUs (Intel Xeon), summing to 6.0 min.", "r²SCAN+rVV10 relaxation (12 atoms, 108 k-points, spin-polarised, 6 steps): 39 s on 16 vCPUs (Intel Xeon).", "r²SCAN+rVV10 single point with band energies, 2 runs (12 atoms, 120 k-points, spin-polarised): 18 s (bands at 30 k-points) and 39 s (bands at 127 k-points) on 16 vCPUs (Intel Xeon).", "Together these used 2.1 vCPU-hours."]}}